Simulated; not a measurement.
{"material": "amorphous Si₅₈Mg₂₁P₂₁ oxide", "family": "silicate glasses and oxynitrides", "design": {"base": "Si", "second": "P", "second_percent": 21, "third": "Mg", "third_percent": 21, "fourth": null, "fourth_percent": 0, "nitrogen": 0}, "nominal_atomic_percent": {"Mg": 7.25, "O": 65.46, "P": 7.25, "Si": 20.03}, "method": "One cell of this glass, which learned potentials quenched from the melt and DFT then relaxed. One cell's values scatter about the glass's. Springs kept the hot anions from pairing. So fast a quench leaves more disorder than a real glass has, and the composition may really crystallise or unmix. VASP then calculated the cells in r²SCAN+rVV10 at one k-point, without spin. A cell counts as relaxed if no force is over 0.15 eV/Å. A learned potential proposes how the ions follow a strain or a field, and directions in which it slides are pinned. That can leave one cell's modulus a fifth too high. The moduli are Voigt's averages, an upper bound. Neighbours are counted within 1.32 times the cation's usual distance to its three nearest anions, and their means are over the cations. The mean bond length averages each kind of bond's median. The formation energy is from the elements' crystals and molecules, whose runs had their own cutoff and k-meshes, with no correction. The electrons' responses are plain r²SCAN's. The spectrum is of independent electrons on a finer mesh, with the empty bands raised by HSE06's shift. Tauc's line is fitted where α is 30,000 to 200,000 per cm, and no gap is given where it ends well below the cells' lowest transitions. The index is at 633 nm, from ε∞ in a finite field, with that spectrum's dispersion.", "check_against_measurements": {"summary": "Against measurements on dense films and bulk glasses of oxides and oxynitrides, this method's mean error, and its root-mean-square error in a change, were: density 1% low and 5% (45 cases); Young's modulus 18% low and 21% (29 cases); index 1% high and 3% (34 cases); dielectric constant κ 3% low and 37% (76 cases); Tauc gap 13% low and 23% (31 cases, and 1 with no value). Over amorphous materials of all sorts, they were 1% high and 2% for 50 bond lengths, and 1% high and 13% for 53 coordination numbers. No formation energy or thermal conductivity was compared.", "properties": {"density": {"bar": "met", "least_change_taken_as_resolved": "12%"}, "Young's modulus": {"bar": "missed, with an error in a change of 21% (23% among films), against a bar of 11% and 64% for predicting no change", "least_change_taken_as_resolved": "26%"}, "refractive index": {"bar": "missed, with an error in a change of 4.1% among films, against a bar of 3.5% and 19% for predicting no change", "least_change_taken_as_resolved": "7%"}, "dielectric constant κ": {"bar": "missed, with an error in a change of 37% (45% among films), against a bar of 15% and 90% for predicting no change", "least_change_taken_as_resolved": "57%"}, "Tauc gap": {"bar": "missed, with an error in a change of 23%, against a bar of 9% and 39% for predicting no change", "least_change_taken_as_resolved": "26%"}, "mean bond length": {"bar": "missed, with an error in a change of 2.7% among films, against a bar of 2% and 22% for predicting no change", "least_change_taken_as_resolved": "4%"}, "mean coordination number": {"bar": "missed, with an error in a change of 13% (15% among films), against a bar of 10% and 69% for predicting no change", "least_change_taken_as_resolved": "17%"}}}, "atoms_in_the_cell": {"Mg": 7, "O": 67, "P": 8, "Si": 20}, "density_g_per_cm3": 2.306, "youngs_modulus_gpa": 64.036, "mean_coordination": 4.029, "mean_bond_length_angstrom": 1.673, "formation_energy_ev_per_atom": -2.795, "static_dielectric_constant": 4.371, "refractive_index": 1.481, "tauc_gap_ev": 6.956, "bulk_modulus_gpa": 40.395, "shear_modulus_gpa": 25.909, "electronic_dielectric_constant": 2.17, "hse06_gap_between_levels_at_gamma_ev": 5.93, "failures": [], "structure_from_the_learned_potential": {"cubic_cell_side_angstrom": 11.399, "positions_angstrom": {"Mg": [[2.448, 5.675, 2.297], [0.006, 8.859, 7.558], [5.112, 10.257, 4.357], [9.313, 2.105, 6.973], [8.605, 3.473, 9.337], [3.487, 2.986, 4.226], [4.061, 10.739, 8.116]], "O": [[11.373, 5.109, 5.445], [6.681, 8.46, 8.095], [7.755, 9.352, 5.957], [5.344, 9.883, 6.501], [3.313, 5.679, 0.548], [9.327, 4.146, 3.09], [6.047, 7.583, 5.874], [8.817, 1.54, 8.826], [9.515, 1.249, 11.292], [2.317, 10.887, 2.005], [8.954, 5.837, 5.505], [3.481, 7.359, 10.024], [9.59, 11.215, 2.004], [8.458, 4.506, 10.891], [1.05, 7.205, 1.992], [3.251, 10.731, 4.319], [4.892, 8.417, 0.576], [5.329, 3.502, 8.157], [7.598, 7.658, 10.321], [10.71, 2.955, 9.651], [9.209, 9.345, 0.098], [10.189, 10.129, 4.887], [0.781, 8.757, 3.965], [10.762, 7.667, 6.186], [1.498, 5.803, 10.389], [6.687, 1.913, 6.743], [1.7, 2.245, 8.906], [1.948, 3.617, 5.224], [10.577, 6.819, 3.67], [5.086, 5.705, 4.451], [3.945, 4.279, 2.766], [10.516, 5.808, 9.944], [2.201, 10.959, 8.479], [2.543, 1.567, 3.341], [5.556, 6.359, 2.026], [0.663, 4.276, 3.131], [6.01, 5.974, 9.076], [11.166, 2.467, 7.067], [4.361, 5.801, 7.056], [8.758, 3.947, 7.477], [0.226, 10.34, 0.544], [2.016, 0.573, 10.946], [6.241, 0.392, 4.463], [10.746, 2.227, 2.033], [4.641, 9.687, 9.598], [6.634, 4.105, 2.947], [2.568, 9.387, 11.316], [0.631, 7.285, 8.582], [10.78, 4.643, 0.921], [9.32, 6.764, 0.658], [8.131, 2.072, 2.025], [5.351, 8.796, 3.2], [7.964, 2.514, 4.619], [0.999, 9.921, 6.174], [2.027, 5.962, 4.226], [10.434, 8.774, 2.269], [8.332, 6.464, 8.007], [4.506, 1.182, 7.694], [7.303, 8.23, 1.508], [8.569, 0.446, 5.959], [0.811, 11.225, 3.978], [9.826, 10.009, 7.554], [11.282, 0.387, 9.444], [0.692, 4.733, 8.303], [4.628, 2.901, 5.787], [6.706, 5.106, 6.412], [3.654, 4.958, 9.518]], "P": [[0.061, 7.821, 2.903], [6.443, 8.863, 6.632], [1.224, 4.749, 4.606], [0.344, 10.004, 4.862], [3.056, 5.985, 10.532], [2.336, 0.103, 3.433], [0.451, 5.963, 9.212], [5.189, 2.336, 7.057]], "Si": [[10.215, 9.975, 1.178], [1.525, 0.662, 9.36], [9.482, 1.349, 1.491], [9.694, 5.365, 11.343], [7.168, 7.102, 8.915], [3.979, 8.839, 10.725], [8.327, 7.992, 0.317], [4.861, 5.048, 8.408], [10.717, 3.827, 2.31], [7.223, 1.23, 5.316], [0.4, 3.066, 8.367], [5.499, 6.033, 5.912], [8.249, 5.305, 6.846], [7.966, 3.239, 3.156], [5.73, 7.996, 1.908], [9.128, 10.299, 6.202], [10.086, 1.391, 9.791], [1.803, 10.674, 0.468], [5.322, 5.078, 2.969], [10.427, 6.457, 5.294]]}}, "structure_relaxed_by_dft": {"cubic_cell_side_angstrom": 11.389, "positions_angstrom": {"Mg": [[2.452, 5.688, 2.304], [0.002, 8.85, 7.547], [5.088, 10.247, 4.352], [9.316, 2.098, 6.967], [8.547, 3.442, 9.329], [3.472, 2.983, 4.245], [4.079, 10.724, 8.092]], "O": [[11.372, 5.133, 5.446], [6.685, 8.453, 8.085], [7.743, 9.34, 5.952], [5.331, 9.857, 6.494], [3.302, 5.687, 0.556], [9.319, 4.152, 3.085], [6.047, 7.566, 5.874], [8.811, 1.519, 8.811], [9.525, 1.255, 11.284], [2.296, 10.903, 2.008], [8.938, 5.82, 5.489], [3.471, 7.353, 10.021], [9.592, 11.207, 2.011], [8.45, 4.499, 10.872], [1.049, 7.195, 1.989], [3.234, 10.727, 4.308], [4.905, 8.399, 0.564], [5.336, 3.503, 8.153], [7.604, 7.641, 10.315], [10.697, 2.952, 9.623], [9.197, 9.34, 0.096], [10.172, 10.111, 4.878], [0.771, 8.743, 3.96], [10.722, 7.682, 6.167], [1.5, 5.807, 10.372], [6.688, 1.921, 6.738], [1.704, 2.253, 8.884], [1.949, 3.642, 5.236], [10.561, 6.817, 3.657], [5.068, 5.686, 4.446], [3.923, 4.262, 2.766], [10.513, 5.798, 9.929], [2.216, 10.949, 8.46], [2.505, 1.575, 3.366], [5.535, 6.348, 2.024], [0.659, 4.287, 3.148], [6.009, 5.972, 9.07], [11.162, 2.489, 7.031], [4.348, 5.798, 7.055], [8.741, 3.929, 7.474], [0.229, 10.333, 0.53], [2.029, 0.584, 10.932], [6.224, 0.392, 4.469], [10.747, 2.223, 2.048], [4.643, 9.666, 9.573], [6.621, 4.098, 2.943], [2.582, 9.386, 11.324], [0.622, 7.276, 8.564], [10.78, 4.626, 0.912], [9.336, 6.755, 0.656], [8.128, 2.074, 2.021], [5.346, 8.788, 3.198], [7.958, 2.513, 4.612], [0.993, 9.902, 6.165], [2.026, 5.977, 4.226], [10.432, 8.767, 2.258], [8.324, 6.451, 7.988], [4.543, 1.179, 7.731], [7.307, 8.197, 1.521], [8.56, 0.445, 5.952], [0.797, 11.204, 3.976], [9.816, 10.007, 7.554], [11.291, 0.391, 9.431], [0.699, 4.737, 8.294], [4.608, 2.879, 5.807], [6.692, 5.09, 6.401], [3.656, 4.959, 9.526]], "P": [[0.057, 7.812, 2.893], [6.438, 8.845, 6.626], [1.227, 4.766, 4.611], [0.334, 9.981, 4.857], [3.051, 5.983, 10.532], [2.313, 0.112, 3.435], [0.453, 5.96, 9.201], [5.196, 2.331, 7.068]], "Si": [[10.21, 9.971, 1.171], [1.542, 0.669, 9.34], [9.482, 1.35, 1.493], [9.694, 5.352, 11.326], [7.172, 7.096, 8.908], [3.984, 8.83, 10.713], [8.329, 7.977, 0.323], [4.856, 5.046, 8.409], [10.716, 3.827, 2.313], [7.217, 1.231, 5.311], [0.402, 3.072, 8.343], [5.485, 6.02, 5.904], [8.237, 5.285, 6.833], [7.96, 3.244, 3.151], [5.728, 7.981, 1.906], [9.116, 10.286, 6.199], [10.084, 1.383, 9.776], [1.807, 10.676, 0.465], [5.303, 5.064, 2.96], [10.403, 6.46, 5.281]]}}, "run_times": ["melt and quench on the learned potential PET-MAD-S 1.6 (with VASP's single points, to correct its pressure), 6 runs (97 to 102 atoms): 3,593 to 5,179 s each on 4 vCPUs (AMD EPYC, Intel Xeon).", "r²SCAN+rVV10 relaxation in VASP, 6 runs (97 to 102 atoms): 226 to 1,052 s each on 16 vCPUs (AMD EPYC, Intel Xeon).", "r²SCAN response to a field in VASP, 4 runs (97 to 102 atoms): 725 to 3,517 s each on 16 vCPUs (AMD EPYC, Intel Xeon).", "r²SCAN response to a field in VASP (again, by damped steps, as the Born charges had missed their sum rule) (102 atoms): 2,320 s on 16 vCPUs (AMD EPYC).", "r²SCAN+rVV10 force constants in VASP, 4 runs (97 to 102 atoms): 515 to 701 s each on 16 vCPUs (AMD EPYC).", "r²SCAN+rVV10 elastic constants in VASP, 6 runs (97 to 102 atoms): 815 to 1,233 s each on 16 vCPUs (AMD EPYC, Intel Xeon).", "HSE06 levels in VASP, 4 runs (97 to 102 atoms): 97 to 170 s each on 16 vCPUs (AMD EPYC, Intel Xeon).", "r²SCAN optical spectrum in VASP, 4 runs (97 to 102 atoms): 367 to 594 s each on 16 vCPUs (AMD EPYC)."]}